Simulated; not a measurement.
{"formula": "Nb3Se3S", "space_group": "P6_3/m", "property": "orbital make-up of the electronic states", "method": {"name": "r²SCAN, with Löwdin's projections of the states", "program": "our DFT code", "known_error": "In our tests on 61 crystals, our DFT code and VASP agreed within 0.05 eV on a centre and 1 point on a share nine times in ten, but another choice of orbitals often changes a share by 10 to 60% of itself, and typically moves a centre by 0.1 eV, or by 0.3 for an early metal's d and 0.7 for a metal's p."}, "notes": ["Our DFT code projects the states on free atoms' orbitals, made orthogonal by Löwdin's method, and our own script averages over energy, so counts and shares are approximate.", "A shell's centre is the mean energy of the middle 80% of its filled states, over all its element's atoms, and its marks are the means around their 10% and 90% points. Its count includes its share of the bonds, so a formally empty shell has one too.", "Energies are from the Fermi level, and states are counted down to −17 eV. A shell may have gaps between its marks, so its centre is a mean and needn't be a level. Weight in a distant band can pull a mark far out, and the centre too.", "Densities of states are of both spins, and are converged to about 5%, except beside narrow peaks and in dips. Those at the Fermi level are averaged over about 0.1 eV, so beside a steep edge they take in its tail.", "The rest of the states lies in shells that aren't named, such as most elements' outer s, or in no orbital, as between the atoms. Most metals' empty p shells aren't projected on, so their neighbours' counts and shares take in part of that weight.", "These states are calculated without spin–orbit coupling, which would split Se 4p."], "structure": {"cell": {"a": 9.945, "c": 3.422}, "sites": [["Nb", "6h", 0.4925, 0.1138, 0.25], ["Se", "6h", 0.3362, 0.2805, 0.25], ["S", "2c", "1/3", "2/3", 0.25]], "relaxed_in": "r²SCAN", "starting_structure": "a calculated one, made by putting other elements into a structure from the Materials Project or the Crystallography Open Database and relaxing it with the learned potential PET-OMat"}, "values": {"filled_shells": {"Nb 4d": {"electrons_per_atom": 4.2, "centre_eV": -2.84, "lower_mark_eV": -8.1, "upper_mark_eV": -0.4}, "Se 4p": {"electrons_per_atom": 4.3, "centre_eV": -3.81, "lower_mark_eV": -5.6, "upper_mark_eV": -2.0}, "S 3p": {"electrons_per_atom": 4.5, "centre_eV": -5.25, "lower_mark_eV": -6.8, "upper_mark_eV": -2.6}}, "states_at_the_fermi_level_per_eV_per_atom": 0.45, "mean_states_per_eV_per_atom_in_ranges_from_the_fermi_level": {"−1.5 to 0 eV": 0.53, "−0.3 to 0 eV": 0.5, "0 to 0.3 eV": 0.28, "0 to 1.5 eV": 0.39}, "shares_at_the_fermi_level_percent": {"Nb 4d": 77, "Se 4p": 14, "S 3p": 6, "the rest": 3}, "states_at_the_fermi_level_per_eV_per_atom_of_its_element": {"Nb 4d": 0.8, "Se 4p": 0.15, "S 3p": 0.2}}, "ground_state": {"method": "r²SCAN", "program": "our DFT code", "energy_above_hull_meV_per_atom": 0, "magnetic_order": "none"}, "notes_on_the_results": {"notes": ["Within 1.5 eV of the Fermi level the density of states, per eV and atom and averaged over about 0.1 eV, is highest (1.13) at +1.20 eV. It stays above half of that from +0.98 to +1.38 eV. Within 1.5 eV of the Fermi level it is lowest (0.14) at +0.65 eV."]}, "run_times": {"this_property": ["Our DFT code, r²SCAN single point with density of states (14 atoms, 160 k-points, 1,216-point k-mesh for the density of states): 34 s on 16 vCPUs (AMD EPYC)."]}}